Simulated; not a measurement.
{"formula": "Lu3IrO7", "space_group": "P2_1/m", "property": "surface energy and band edges", "of": {"face": "(1 0 0)", "terminations": ["half a plane of O, with O at 0.24 Å beneath it as cut", "half a plane of O, with 3 O at 1.32 Å beneath it as cut"]}, "method": {"name": "r²SCAN on a slab, with HSE06 for the band edges that are marked so", "program": "dft", "known_error": "We haven't tested such a face's values against measurement."}, "notes": ["The slab was started in the crystal's magnetic order, and no other was tried at the face.", "The moments are sizes, for each element's outermost atoms, however deep those lie. Each is within a sphere whose radius is about 0.4 of its atom's shortest bond, so a change in that bond at the face changes the value by that alone.", "The cut leaves half of one plane on each side, and a face that ends in a whole plane can have very different values.", "The cut breaks 17.4 Lu–O (2.19 to 2.79 Å) and 2.2 Ir–O (1.89 Å) bonds per nm², for the two new faces together.", "The slab's two sides differ, so its energy and stress are their means, and any pair of numbers is in the order of the terminations.", "The slab's atoms weren't shaken in DFT, so any distortion that orders the orbitals at the face may have been missed. In our tests with a U on six faces whose ions have a choice of orbitals, shaking lowered two surface energies, by 12 and 23%.", "The slab is bare and stoichiometric. A learned potential (PET-OMat) chose its cut and starting positions, from which r²SCAN relaxed it, with its middle held. A reconstruction may have been missed.", "The values leave out spin–orbit coupling.", "The remaining notes are on the crystal's structure and ground state.", "The magnetic orders were compared without spin–orbit coupling, which is strong on Ir, and can change which is lowest.", "r²SCAN can choose the wrong magnetic order, or give one to a crystal that really has none."], "caution": "Some of these results are doubtful; see the notes after them.", "values": {"mean_surface_energy_J_per_m2": 1.17, "ionisation_energy_eV": null, "electron_affinity_eV": null, "mean_tensile_surface_stress_averaged_over_directions_N_per_m": 2.6, "outer_atoms_move_out_from_slab_middle_A": [{"O": -0.09}, {"O": -0.19}], "moment_within_spheres_of_topmost_atoms_μB": [{"Ir": 0.76}, {"Ir": 0.63}], "their_moment_within_spheres_in_the_crystal_μB": [{"Ir": 0.8}, {"Ir": 0.8}]}, "structure": {"cell": {"a": 6.183, "b": 7.213, "c": 6.373, "beta": 109.15}, "sites": [["Lu", "2a", 0, 0, 0], ["Lu", "2e", 0.0655, 0.25, 0.5127], ["Lu", "2e", 0.5134, 0.25, 0.0568], ["Ir", "2d", 0.5, 0, 0.5], ["O", "2e", 0.146, 0.25, 0.872], ["O", "2e", 0.4047, 0.25, 0.3895], ["O", "2e", 0.8931, 0.25, 0.16], ["O", "4f", 0.1861, 0.539, 0.4603], ["O", "4f", 0.4164, 0.5346, 0.1698]], "relaxed_in": "r²SCAN", "starting_structure": "a guess, made by putting other elements into another crystal's structure, and relaxing or resizing it with learned potentials", "slab": {"atoms": 88, "thickness_A": 23.4, "surface_cell": {"a": 6.37, "b": 7.21, "gamma": 90.0}}}, "ground_state": {"method": "r²SCAN", "program": "dft", "energy_above_hull_meV_per_atom": 33, "magnetic_order": "antiferromagnetic"}, "notes_on_the_results": {"notes": ["Once relaxed, the slab seems to have an electric field inside, which tilts its levels from one face to the other. So its levels are unreliable, and aren't given as values.", "The surface energy isn't converged with thickness, or else the two slabs' spins or orbitals are in different states: a thinner slab gives 1.29 J/m².", "The remaining notes are on the crystal's structure and ground state.", "The crystal's relaxation began in space group Cmcm with 22 atoms in the primitive cell, and didn't keep that symmetry.", "The pattern of the opposed spins is in doubt, since the order that was lowest in rougher runs seems to lack a change of structure by which the ground state gained.", "Against the structure on which the magnetic orders were first compared, the lowest one's relaxation strains the crystal by up to 1.9% and shifts atoms by up to 0.16 Å.", "The ground state's band edges weren't searched for again with spin–orbit coupling, so its gap with that may be too wide.", "Without a U, the gap in r²SCAN of a compound with moments on an open d shell can be several times too narrow.", "By the formula's charges, its Ir has four 5d electrons, and in an octahedron spin–orbit coupling usually leaves such an ion with no moment (J = 0). So the real crystal may well have no moments on Ir, and no order of them. In our tests K₂OsBr₆ and Ba₂YIrO₆ kept their moments even with the coupling, though both are really non-magnetic (Warzanowski et al., doi:10.1103/PhysRevB.108.125120, 2023; and Hammerath et al., arXiv:1707.06027, 2017)."]}, "run_times": {"this_property": ["The learned potential PET-OMat, first guess at the structure, which DFT may not use (44 atoms): 7 s on 4 vCPUs (AMD EPYC).", "The learned potential PET-OMat, screening and relaxations of candidate slabs, 6 runs: from 16 s (at most 96 atoms) to 12 min (at most 164 atoms, 5 faces) on 16 vCPUs, summing to 39 min.", "r²SCAN single point, 18 runs (spin-polarised): from 32 s (44 atoms, 60 k-points) to 28 min (132 atoms, 40 k-points, cell with vacuum) on 16 vCPUs (Intel Xeon), summing to 2.5 h.", "r²SCAN single point, 9 runs (spin-polarised, cell with vacuum): from 13 min (88 atoms, 72 k-points) to 48 min (220 atoms, 24 k-points) on 32 vCPUs (Intel Xeon), summing to 3.6 h.", "r²SCAN relaxation in a fixed cell, 6 runs (spin-polarised, cell with vacuum): from 4.4 min (44 atoms, 16 k-points, 9 steps) to 28 min (132 atoms, 6 k-points, 17 steps) on 16 vCPUs (Intel Xeon), summing to 90 min.", "r²SCAN relaxation in a fixed cell, 2 runs (12 k-points, spin-polarised, cell with vacuum): 18 min (132 atoms, 7 steps) and 49 min (220 atoms, 11 steps) on 32 vCPUs (Intel Xeon).", "r²SCAN single point with band energies, 3 runs (spin-polarised): from 16 s (44 atoms, 18 k-points, bands at 1 k-point) to 25 min (132 atoms, 15 k-points, bands at 17 k-points, cell with vacuum) on 16 vCPUs (Intel Xeon), summing to 26 min.", "r²SCAN single point with band energies, 2 runs (spin-polarised, cell with vacuum): 18 min (88 atoms, 72 k-points, bands at 20 k-points) and 85 min (220 atoms, 24 k-points, bands at 14 k-points) on 32 vCPUs (Intel Xeon).", "HSE06 single point with band energies (44 atoms, 18 k-points, bands at 5 k-points, spin-polarised): 3.4 min on 32 vCPUs (Intel Xeon).", "HSE06 single point (44 atoms, 12 k-points, spin-polarised, cell with vacuum): 13 min on 16 vCPUs (Intel Xeon).", "Together these used 291 vCPU-hours.", "These runs were for 6 cuts of its faces together."]}}